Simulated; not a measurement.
{"formula": "CaIrF6", "space_group": "C2/m", "property": "a calculation that gave no result", "of": {"calculation": "magnetocrystalline anisotropy", "settings": {"functional": "r2SCAN", "self-consistent": false}}, "method": {"name": "magnetocrystalline anisotropy, for the crystal as relaxed in r²SCAN", "program": "dft"}, "notes": ["The remaining notes are on the crystal's structure and ground state.", "The magnetic orders were compared without spin–orbit coupling, which is strong on Ir, and can change which is lowest.", "r²SCAN can choose the wrong magnetic order, or give one to a crystal that really has none."], "caution": "The crystal's structure or ground state is in some doubt; see the notes after the results.", "structure": {"cell": {"a": 9.845, "b": 5.891, "c": 5.648, "beta": 125.88}, "sites": [["Ca", "2a", 0, 0, 0], ["Ir", "2d", 0, 0.5, 0.5], ["F", "4i", 0.2676, 0, 0.384], ["F", "8j", 0.0586, 0.2692, 0.7855]], "relaxed_in": "r²SCAN", "starting_structure": "a calculated one from the Alexandria database"}, "ground_state": {"method": "r²SCAN", "program": "dft", "energy_above_hull_meV_per_atom": 6, "magnetic_order": "antiferromagnetic"}, "notes_on_the_results": {"notes": ["The anisotropy is not settled, since second variation couldn't be solved, and self-consistent runs alone aren't made for an order of so low a symmetry. The finest k-mesh has 60 points, with a smearing of 0.05 eV.", "The remaining notes are on the crystal's structure and ground state.", "The crystal's relaxation moved far from the starting structure.", "The crystal lies 6 meV per atom above another structure of this formula, one built by analogy with a form of CaRhF₆, in space group R-3.", "Without a U, the gap in r²SCAN of a compound with moments on an open d shell can be several times too narrow."]}, "run_times": {"this_calculation": ["r²SCAN single point with force-theorem magnetic anisotropy, stopped by an error (16 atoms, 60 k-points, spin-polarised): 43 s on 16 vCPUs (AMD EPYC).", "r²SCAN single point (16 atoms, 60 k-points, spin-polarised): 29 s on 16 vCPUs (AMD EPYC).", "pymatgen, Ewald sums of magnetic dipoles: 1 s on 4 vCPUs (AMD EPYC).", "Together these used 19 vCPU-minutes."]}}